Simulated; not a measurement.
{"formula": "Nb2C", "space_group": "Pnma", "property": "relaxed structure and ground state", "method": {"name": "r²SCAN+D4", "program": "dft", "in_general": "The crystal is relaxed with density functional theory in a plane-wave PAW code, using r²SCAN+D4, with spin. That is r²SCAN, a meta-GGA functional, with the D4 correction for dispersion forces. DFT starts from a learned potential's guess (PET-MAD or PET-OMat) where that lies near the starting structure, and from the starting structure too where the guess goes far. A few collinear magnetic orders are tried wherever a moment survives, and the relaxation keeps the starting symmetry unless such an order lowers it. All this is at 0 K, for perfectly ordered crystals, without zero-point energy, spin–orbit coupling or a Hubbard U. D4 adds an attraction between pairs of atoms, whose strength goes by their elements, their numbers of neighbours and their estimated charges, and a term for triples. For many elements the pairs' strength can change abruptly with the number of neighbours, which put steps of up to 40 meV per atom in the energies of their measured crystals as we scaled the cells. Such steps turned up with Be, Na, Mg, K, Ca, Cr, Mn, Fe, Co, Ni, Rb, Sr, Tc, Ru, Pd, In, Sn, Cs, Ba, Eu, Re, Os, Tl and Pb, though seldom with some of them. Smaller ones, of up to about 7 meV per atom, also turned up with some of the other elements, most often Mo and W.", "caveats": ["This is the form with its C ordered in Pnma. Other orderings have been reported."]}, "structure": {"cell": {"a": 10.955, "b": 3.088, "c": 4.967}, "sites": [["Nb", "4c", 0.046, 0.25, 0.2462], ["Nb", "4c", 0.2033, 0.25, 0.7346], ["C", "4c", 0.3756, 0.25, 0.4901]], "relaxed_in": "r²SCAN+D4", "starting_structure": "a calculated one from the Materials Project", "before_relaxation": {"space_group": "Pnma", "cell": {"a": 11.036, "b": 3.106, "c": 4.992}, "sites": [["Nb", "4c", 0.0463, 0.25, 0.2464], ["Nb", "4c", 0.203, 0.25, 0.7335], ["C", "4c", 0.3755, 0.25, 0.4896]]}}, "values": {"volume_Å3_per_atom": 14.0, "density_g_per_cm3": 7.82, "formation_energy_eV_per_atom": -0.604, "band_gap_eV": 0.0, "magnetic_order": "none"}, "notes_on_the_results": {"notes": ["Relaxed Nb₂C: space group Pnma, 12 atoms in the primitive cell, 14.00 Å³ per atom, 7.82 g/cm³", "Neighbours: Nb1 has 3 C (2 at 2.18 and 1 at 2.21 Å) and 12 Nb at 2.98 to 3.15 Å. Nb2 has 3 C (2 at 2.18 and 1 at 2.24 Å) and 12 Nb at 2.98 to 3.15 Å. C has 6 Nb (4 at 2.18, 1 at 2.21 and 1 at 2.24 Å) [CNb₆ octahedron].", "Formation energy: −0.604 eV per atom, from bcc Nb (space group Im-3m) and graphite (space group P6_3/mmc).", "Magnetism: no moments. No lower state came from starting with parallel spins.", "Band gap (r²SCAN+D4): none, so it is a metal. Its electrons could fill whole bands, but these overlap the next by at least 0.70 eV. The density of states at the Fermi level, averaged over about 0.1 eV, is 0.20 per eV per atom."]}, "run_times": {"this_calculation": ["r²SCAN+D4 single point, 5 runs (12 atoms): from 12 s (216 k-points, light settings) to 22 s (216 k-points, spin-polarised, light settings) on 4 vCPUs (Intel Xeon), summing to 84 s.", "r²SCAN+D4 relaxation (12 atoms, 240 k-points, 6 steps): 8 s on 16 vCPUs (AMD EPYC).", "r²SCAN+D4 single point with band energies (12 atoms, 264 k-points, bands at 246 k-points): 11 s on 16 vCPUs (AMD EPYC).", "Together these used 11 vCPU-minutes."]}}